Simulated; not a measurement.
{"formula": "HfNb2Re3", "space_group": "P4/mmm", "property": "relaxed structure and formation energy", "method": {"name": "r²SCAN", "program": "our DFT code", "known_error": "On alloys and other crystals with few anions or none in our tests, it missed measured formation enthalpies by 0.05 eV per atom and volumes by 1.5% on average. Its competing phases and elements may have used any of our builds. Put on one zero, their energies agreed within 0.13 meV per atom in nine of ten, but about one magnetic run in fifty ended in another state."}, "notes": ["A learned potential took the relaxation's first steps, and DFT finished it. No distortion of lower symmetry was looked for, except any that an order of spins or orbitals brings, so the crystal may be unstable against one.", "The values with spin–orbit coupling rest on a further run, with no atom moved. All the others leave it out. In our tests on six compounds, our DFT code and VASP differed by 0.01 eV per atom on average in the coupling's effect on the formation energy.", "The hull is built from a list of measured and predicted phases of these elements, in the same method. Most of those were relaxed by a learned potential and then loosely by DFT, which in a few left the potential's cell as it was.", "In our tests the cohesive energies of 22 transition metals missed by 0.4 eV per atom on average, and a compound carries its elements' errors in proportion.", "The states at the Fermi level are averaged over about 0.1 eV.", "A label such as Re1 counts that element's sites, in the structure's order.", "The formation energy is relative to hcp Hf, bcc Nb and hcp Re.", "Our list of phases has no other structure of this formula, so none was compared."], "structure": {"cell": {"a": 3.209, "c": 9.677}, "sites": [["Hf", "1a", 0, 0, 0], ["Nb", "2g", 0, 0, 0.3344], ["Re", "1d", 0.5, 0.5, 0.5], ["Re", "2h", 0.5, 0.5, 0.1749]], "relaxed_in": "r²SCAN", "before_relaxation": {"source": "a calculated one from the Alexandria database", "space_group": "P4/mmm", "cell": {"a": 3.224, "c": 9.712}, "sites": [["Hf", "1a", 0, 0, 0], ["Nb", "2g", 0, 0, 0.3344], ["Re", "1d", 0.5, 0.5, 0.5], ["Re", "2h", 0.5, 0.5, 0.1738]]}}, "values": {"formation_energy_eV_per_atom": -0.382, "energy_above_hull_meV_per_atom": 0, "cohesive_energy_eV_per_atom": 7.36, "band_gap_eV": 0.0, "states_at_fermi_level_per_eV_per_atom": 0.62, "unenhanced_sommerfeld_coefficient_mJ_per_K2_per_mol_of_atoms": 1.45, "density_g_per_cm3": 15.38, "volume_Å3_per_atom": 16.61, "magnetic_order": "none", "formation_energy_with_spin_orbit_eV_per_atom": -0.362, "band_gap_with_spin_orbit_eV": 0.0, "states_at_fermi_level_with_spin_orbit_per_eV_per_atom": 0.59, "dimensions_of_bonding": 3, "is_polar": false, "nearest_neighbours_Å": {"Nb–Re": 2.74, "Hf–Re": 2.83}, "neighbours": {"Hf": "8 Re at 2.83 Å, 4 Hf at 3.21 Å and 2 Nb at 3.24 Å", "Nb": "8 Re (4 at 2.74 and 4 at 2.78 Å), 5 Nb at 3.21 Å and 1 Hf at 3.24 Å", "Re1": "8 Nb at 2.78 Å and 6 Re (2 at 3.15 and 4 at 3.21 Å)", "Re2": "4 Nb at 2.74 Å, 4 Hf at 2.83 Å and 5 Re (1 at 3.15 and 4 at 3.21 Å)"}, "lowest_mixture_of_other_formulas": [{"formula": "HfNb5Re6", "space_group": "Cmmm", "share_of_atoms": 0.667, "formation_energy_eV_per_atom": -0.372, "structure_is_from": "Alexandria"}, {"formula": "Hf2NbRe3", "space_group": "Ama2", "share_of_atoms": 0.333, "formation_energy_eV_per_atom": -0.398, "structure_is_from": "our own calculations"}], "energy_above_that_mixture_meV_per_atom": -1}, "notes_on_the_results": {"notes": ["The relaxed crystal is itself among the listed phases, one from Alexandria.", "No lower state came from starting with parallel or opposed spins."]}, "run_times": {"relaxation_and_ground_state": ["The learned potential PET-MAD, first guess at the structure, which DFT may not use (6 atoms): 8 s on 4 vCPUs (Intel Xeon).", "Our DFT code, r²SCAN single point, 14 runs: from 8 s (6 atoms, 400 k-points, light settings) to 56 s (12 atoms, 162 k-points, spin-polarised, light settings) on 4 vCPUs (Intel Xeon), summing to 4.2 min.", "Our DFT code, r²SCAN relaxation (6 atoms, 384 k-points, 5 steps): 18 s on 4 vCPUs (Intel Xeon).", "Our DFT code, r²SCAN single point with band energies (6 atoms, 432 k-points, bands at 211 k-points): 22 s on 4 vCPUs (Intel Xeon).", "Our DFT code, r²SCAN single point with density of states (6 atoms, 243 k-points, 1,944-point k-mesh for the density of states): 9 s on 4 vCPUs (Intel Xeon).", "Our DFT code, r²SCAN+SOC single point with density of states (6 atoms, 243 k-points, 1,944-point k-mesh for the density of states): 12 s on 16 vCPUs (AMD EPYC).", "Together these used 24 vCPU-minutes."]}}